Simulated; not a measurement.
{"formula": "AgGaAt4", "space_group": "I-4", "property": "electric field gradients and quadrupole couplings", "method": {"name": "r²SCAN+rVV10", "program": "dft", "known_error": "In our tests on 74 crystals, 83 quadrupole couplings of various elements lay typically 10% from the measured ones, and within 25% four times in five, though small ones can be far off."}, "notes": ["The gradients are for atoms at rest. Vzz is the tensor's principal value of largest size. A coupling is the size of eQVzz/h, for the isotope's tabulated quadrupole moment Q (Stone, IAEA, INDC(NDS)-0833, 2021).", "Spin–orbit coupling is left out, which can move the gradients at and beside At. In our tests it moved some heavy elements' by next to nothing, and Bi's in Bi₂Se₃ by over half.", "We haven't compared a gradient at At with measurement, so the known error doesn't cover it.", "The remaining notes are on the crystal's structure and ground state.", "Nearly all the compounds of At from which the hull is built are copies of like elements' compounds, so a missing competing phase is likelier than usual.", "Spin–orbit coupling, left out unless a result names it, is strong in At. In our r²SCAN tests it raised four astatides' formation energies by 0.2 eV per At atom, lowered KAtF₄'s by as much, and narrowed the astatides' gaps by up to 0.9 eV.", "The gap in r²SCAN+rVV10 is typically 20 to 30% too narrow, by our tests.", "With spin–orbit coupling a gap in r²SCAN+rVV10 is usually too narrow, so it needn't be nearer the real one than the gap without."], "structure": {"cell": {"a": 6.471, "c": 11.802}, "sites": [["Ag", "2a", 0, 0, 0], ["Ga", "2c", 0, 0.5, 0.25], ["At", "8g", 0.2204, 0.2349, 0.3748]], "relaxed_in": "r²SCAN+rVV10", "starting_structure": "a guess, made by putting other elements into another crystal's structure, with its cell estimated from like compounds, by learned potentials and a fit to DFT's volumes"}, "values": {"sites": {"Ag": {"Vzz_1e21_V_per_m2": 1.14, "asymmetry": 0.0}, "Ga": {"Vzz_1e21_V_per_m2": 0.86, "asymmetry": 0.0, "Vzz_axis": "along c", "isotope": "69Ga", "quadrupole_coupling_size_MHz": 3.57, "highest_NQR_line_MHz": 1.78}, "At": {"Vzz_1e21_V_per_m2": 116, "asymmetry": 0.6}}}, "ground_state": {"method": "r²SCAN+rVV10", "program": "dft", "energy_above_hull_meV_per_atom": 0, "magnetic_order": "none"}, "notes_on_the_results": {"notes": ["By Löwdin's projections, Ga's p orbital along the axis of Vzz holds 0.61 electrons, and the two across it 0.61 each on average. These counts move charge from anions to cations, so they compare only between sites with like neighbours, and to about 0.03 electron. In our tests an imbalance of under 0.2 electron followed the gradient poorly."]}, "run_times": {"this_property": ["r²SCAN+rVV10 single point with electric field gradients (6 atoms, 144 k-points): 59 s on 4 vCPUs (Intel Xeon).", "r²SCAN+rVV10 single point (6 atoms, 144 k-points): 30 s on 4 vCPUs (AMD EPYC).", "Together these used 5.9 vCPU-minutes."]}}